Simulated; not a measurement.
{"formula": "LaNiRh", "space_group": "P-6m2", "property": "electric field gradients and quadrupole couplings", "method": {"name": "r²SCAN", "program": "our DFT code", "known_error": "In our tests on 74 crystals, 83 quadrupole couplings of various elements lay typically 10% from the measured ones, and within 25% four times in five, though small ones can be far off."}, "notes": ["The gradients are for atoms at rest. Vzz is the tensor's principal value of largest size. A coupling is the size of eQVzz/h, for the isotope's tabulated quadrupole moment Q (Stone, IAEA, INDC(NDS)-0833, 2021).", "The gradient at Ni is less sure than the known error says. In our repeats of gradients over 0.3 × 10²¹ V/m² that passed our other checks, our DFT code's and VASP's sizes differed by over a quarter at 17 of 48 sites of Ni and 12 of 44 of Ir, against 4% of all others."], "caution": "Some of these results are doubtful; see the notes after them.", "values": {"sites": {"La": {"Vzz_1e21_V_per_m2": -9.32, "asymmetry": 0.0, "Vzz_axis": "along c", "isotope": "139La", "quadrupole_coupling_size_MHz": 46.4, "highest_NQR_line_MHz": 9.95}, "Ni": {"Vzz_1e21_V_per_m2": -4.28, "asymmetry": 0.0, "isotope": "61Ni", "quadrupole_coupling_size_MHz": 16.8, "highest_NQR_line_MHz": 8.39}, "Rh": {"Vzz_1e21_V_per_m2": 0.56, "asymmetry": 0.0}}}, "structure": {"cell": {"a": 4.147, "c": 4.076}, "sites": [["La", "1a", 0, 0, 0], ["Ni", "1d", "1/3", "2/3", 0.5], ["Rh", "1f", "2/3", "1/3", 0.5]], "relaxed_in": "r²SCAN", "starting_structure": "a calculated one from the Alexandria database"}, "ground_state": {"method": "r²SCAN", "program": "our DFT code", "energy_above_hull_meV_per_atom": 68, "magnetic_order": "none"}, "notes_on_the_results": {"notes": ["At Ni and Rh, a coarser mesh of k-points may change the gradient by up to a quarter, or by 0.04 × 10²¹ V/m² where it is small.", "The remaining notes are on the crystal's structure and ground state.", "Another structure of this formula, one from Alexandria in space group Imma, lies 42 meV per atom below the crystal."]}, "run_times": {"this_property": ["Our DFT code, r²SCAN single point with electric field gradients (3 atoms, 27×27×27 k-mesh): 33 s on 16 vCPUs (Intel Xeon).", "Our DFT code, r²SCAN single point with electric field gradients (3 atoms, 20×20×20 k-mesh): 48 s on 4 vCPUs (Intel Xeon).", "Together these used 12 vCPU-minutes."]}}